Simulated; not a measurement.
{"formula": "Rb2PdSe2", "space_group": "Immm", "property": "phonon spectrum", "method": {"name": "harmonic phonons by finite displacements in r²SCAN+rVV10", "program": "The DFT code for the forces and phonopy 4.13 for the interpolation, with our own scripts for the force constants and sums", "known_error": "In our tests of r²SCAN on insulators without moments, the highest optical frequency at Γ, without any longitudinal shift, was typically 1.3% from the measured one (91 crystals) and the entropy at 298 K 1.2% (62), with nine in ten within about 6 and 4%, but one soft polar mode was 30% too low."}, "notes": ["The force constants are from frozen waves at 5 distinct wavevectors, on a superlattice that is at least 7 Å across.", "The LO–TO splitting is from Born charges and ε∞ found by perturbation theory with r²SCAN.", "The optical frequencies at Γ are without the shift of the longitudinal modes.", "On a superlattice under 10 Å across the displacements may be off by 5% or more, since it has few of the long waves on which they rest.", "The sums over the modes are given whether or not the crystal survives to each temperature, and leave out anharmonicity and thermal expansion.", "An instability between the calculated wavevectors could be missed, as could a weak one to a uniform strain.", "The Debye temperature is that of a Debye spectrum with the same mean frequency, and can lie far from the usual one, which rests on the sound waves.", "The dispersion's lines are in the reciprocal axes of the conventional cell, and run from Γ up to the wave that doubles the primitive cell. A point with * is interpolated, which is least sure for the lowest branches, and can make a real mode imaginary. At ζ = 0 the longitudinal modes have their shift for that direction. On a superlattice under 10 Å across, a low mode with * can be off by half or more, as one was in our test of HfVGe.", "Wavevectors q are in the reciprocal axes of the conventional cell.", "The remaining notes are on the crystal's structure and ground state.", "The gap in r²SCAN+rVV10 is typically 20 to 30% too narrow, by our tests."], "caution": "The crystal's structure or ground state is in some doubt; see the notes after the results.", "structure": {"cell": {"a": 3.786, "b": 7.589, "c": 10.032}, "sites": [["Rb", "4i", 0, 0, 0.3054], ["Pd", "2b", 0, 0.5, 0.5], ["Se", "4g", 0, 0.2147, 0]], "relaxed_in": "r²SCAN+rVV10", "starting_structure": "a calculated one from the Materials Project"}, "values": {"has_imaginary_modes": false, "highest_frequency_cm-1": 244, "optical_frequencies_at_gamma_cm-1": [55, 58, 72, 80, 93, 102, 106, 132, 165, 196, 227, 233], "highest_longitudinal_frequency_at_gamma_cm-1": 244, "frequencies_at_zone_boundary_cm-1": {"q = (0, 0, 1)": [22, 47, 54, 60, 69, 72, 81, 92, 93, 115, 128, 165, 195, 227, 232], "q = (0, 1/2, 1/2)": [38, 45, 54, 56, 58, 67, 75, 89, 104, 108, 131, 167, 195, 226, 234], "q = (1/2, 0, 1/2)": [53, 55, 67, 77, 88, 89, 99, 103, 108, 111, 142, 158, 186, 221, 224], "q = (1/2, 1/2, 0)": [54, 62, 63, 80, 80, 92, 101, 102, 105, 113, 137, 162, 185, 216, 225]}, "dispersion_cm-1": {"(ζ, 0, 0)": {"ζ = 0": [0, 0, 0, 55, 58, 79, 80, 93, 102, 106, 132, 165, 196, 233, 244], "ζ = 1/4*": [25, 56, 58, 74, 75, 76, 85, 100, 107, 116, 124, 167, 181, 228, 239], "ζ = 1/2*": [48, 57, 62, 85, 86, 93, 100, 101, 107, 110, 142, 159, 186, 221, 224], "ζ = 3/4*": [56, 62, 73, 75, 75, 79, 93, 95, 96, 115, 117, 166, 179, 228, 235], "ζ = 1": [22, 47, 54, 60, 69, 72, 81, 92, 93, 115, 128, 165, 195, 227, 232]}, "(0, ζ, 0)": {"ζ = 0": [0, 0, 0, 55, 58, 72, 93, 100, 102, 106, 132, 165, 196, 227, 236], "ζ = 1/4*": [19, 25, 33, 57, 57, 66, 86, 100, 104, 104, 132, 166, 196, 226, 236], "ζ = 1/2*": [38, 45, 54, 56, 56, 63, 80, 92, 103, 107, 130, 167, 195, 226, 235], "ζ = 3/4*": [33, 53, 55, 58, 64, 64, 84, 87, 98, 112, 128, 166, 195, 226, 233], "ζ = 1": [22, 47, 54, 60, 69, 72, 81, 92, 93, 115, 128, 165, 195, 227, 232]}, "(0, 0, ζ)": {"ζ = 0": [0, 0, 0, 55, 58, 72, 80, 93, 106, 116, 146, 165, 196, 227, 233], "ζ = 1/4*": [8, 16, 27, 56, 57, 72, 80, 92, 104, 116, 144, 165, 196, 227, 233], "ζ = 1/2*": [15, 31, 52, 56, 60, 71, 78, 90, 101, 116, 139, 165, 195, 227, 232], "ζ = 3/4*": [20, 42, 55, 62, 68, 70, 79, 90, 96, 115, 132, 165, 195, 227, 232], "ζ = 1": [22, 47, 54, 60, 69, 72, 81, 92, 93, 115, 128, 165, 195, 227, 232]}}, "density_of_states": {"bin_width_cm-1": 20, "percent_of_modes": [0, 3, 13, 18, 17, 15, 6, 1, 9, 4, 1, 13, 0]}, "mean_frequency_cm-1": 115, "mean_frequency_by_element_cm-1": {"Rb": 77, "Pd": 144, "Se": 137}, "debye_temperature_of_the_mean_frequency_K": 220, "widest_gap_cm-1": 20, "branch_groups": [{"branches": 11, "range_cm-1": [0, 146], "kinetic_energy_percent": {"Rb": 54, "Se": 29, "Pd": 17}}, {"branches": 2, "range_cm-1": [158, 196], "kinetic_energy_percent": {"Se": 98}}, {"branches": 2, "range_cm-1": [216, 244], "kinetic_energy_percent": {"Pd": 58, "Se": 42}}], "zero_point_energy_meV_per_atom": 21.3, "vibrational_free_energy_meV_per_atom": {"50 K": 20, "100 K": 13, "200 K": -15, "298 K": -55, "600 K": -220, "1000 K": -500}, "vibrational_entropy_J_per_K_mol_atoms": {"50 K": 7.6, "100 K": 18.9, "200 K": 34.0, "298 K": 43.5, "600 K": 60.6, "1000 K": 73.3}, "isochoric_heat_capacity_J_per_K_mol_atoms": {"50 K": 12.4, "100 K": 19.6, "200 K": 23.3, "298 K": 24.2, "600 K": 24.7, "1000 K": 24.9}, "isochoric_specific_heat_at_298_K_J_per_g_K": 0.278, "mean_on_site_force_constant_N_per_m": {"Rb": 33, "Pd": 162, "Se": 103}, "rms_displacement_along_one_axis_at_298_K_Å": {"Rb": 0.141, "Pd": 0.102, "Se": 0.115}, "rms_displacement_along_one_axis_at_0_K_Å": {"Rb": 0.053, "Pd": 0.039, "Se": 0.045}, "rms_displacement_by_axis_at_298_K_Å": {"Rb": {"a": 0.141, "b": 0.145, "c": 0.137}, "Pd": {"a": 0.087, "b": 0.097, "c": 0.119}, "Se": {"a": 0.099, "b": 0.094, "c": 0.144}}}, "ground_state": {"method": "r²SCAN+rVV10", "program": "dft", "energy_above_hull_meV_per_atom": 0, "magnetic_order": "none"}, "notes_on_the_results": {"notes": ["The zone's boundary is listed only where a wave doubles the cell. The softest mode there has 40% of its kinetic energy on Se, 36% on Rb and 24% on Pd, and moves the atoms mostly along a.", "The remaining notes are on the crystal's structure and ground state.", "Learned potentials relaxed some other structures of this formula and put them higher, and DFT didn't calculate them, so one may still be lower."]}, "run_times": {"this_property": ["r²SCAN+rVV10 single point, 7 runs (5 atoms, 192 k-points): 12 to 26 s each on 4 vCPUs (AMD EPYC), summing to 2.6 min.", "r²SCAN+rVV10 single point, 19 runs (10 atoms, 96 k-points): 8 to 15 s each on 16 vCPUs (AMD EPYC), summing to 3.9 min.", "r²SCAN DFPT permittivity and Born charges with their ground state (5 atoms, 135 k-points, further k-points of its own for the field's response): 20 s on 16 vCPUs (AMD EPYC).", "phonopy, phonon spectrum and thermal properties from given force constants (5 atoms): 2 s on 4 vCPUs (AMD EPYC).", "phonopy, phonon density of states from given force constants (5 atoms): 2 s on 4 vCPUs (AMD EPYC).", "phonopy, phonon dispersion from given force constants (5 atoms): 1 s on 4 vCPUs (AMD EPYC).", "Together these used 78 vCPU-minutes."]}}